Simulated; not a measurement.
{"formula": "MnTi(PO4)2", "space_group": "P2_1/m", "property": "magnetic ordering temperature, exchange couplings and magnons", "method": {"name": "r²SCAN+U (U = 1.7 eV on Mn and 1.4 eV on Ti) fit to collinear orders' energies, with a classical Monte Carlo", "program": "The DFT code and UppASD 6.0.2", "known_error": "On oxides and fluorides with a U it was mostly too low, and came within a quarter of the measured ordering temperature for 7 of 9 in our first test but only 1 of 11 in a second, where it gave 0.1 to 2 times the measured one, and it was far too high for a ferromagnetic iodide."}, "notes": ["The couplings are from the energies of collinear orders, with the relaxed crystal held. 16 runs were made, in cells of up to 48 atoms. The k-meshes have 16 to 36 points.", "The Curie–Weiss temperature is much rougher than an ordering temperature, and can have the wrong sign where couplings compete.", "A coupling's neighbours are the number of such pairs that an atom of its first site has, on average.", "With the same couplings, quantum spins S would have mean-field and Curie–Weiss temperatures (S + 1)/S times as large as these classical ones.", "With a U the couplings and magnons may still be too strong. Classical spins order too low, which can hide that in the temperature.", "The remaining notes are on the crystal's structure and ground state.", "In our tests on oxides of divalent Mn or Ni, the gap in r²SCAN with a U was mostly too narrow, by up to 1.8 eV.", "r²SCAN+U can choose the wrong magnetic order, or give one to a crystal that really has none."], "caution": "Some of these results are doubtful; see the notes after them.", "structure": {"cell": {"a": 4.931, "b": 5.931, "c": 9.993, "beta": 90.42}, "sites": [["Mn", "2e", 0.0437, 0.25, 0.2731], ["Ti", "2e", 0.4571, 0.25, 0.7786], ["P", "2e", 0.5683, 0.25, 0.0918], ["P", "2e", 0.8761, 0.25, 0.6027], ["O", "2e", 0.1739, 0.25, 0.6489], ["O", "2e", 0.2664, 0.25, 0.1024], ["O", "2e", 0.6524, 0.25, 0.9428], ["O", "2e", 0.8527, 0.25, 0.4542], ["O", "4f", 0.2797, 0.5537, 0.3266], ["O", "4f", 0.2952, 0.5441, 0.8364]], "relaxed_in": "r²SCAN+U (U = 1.7 eV on Mn and 1.4 eV on Ti)", "starting_structure": "a calculated one from the Materials Project"}, "values": {"neel_temperature_K": null, "mean_field_temperature_K": 8.2, "curie_weiss_temperature_K": -7.9, "model_keeps_the_order": true, "magnon_bandwidth_meV": 0.88, "fastest_magnon_speed_km_per_s": 0.79, "mean_spins_with_what_they_induce_μB": {"Mn": 5.0}, "chief_couplings": [{"pair": "Mn–Mn", "distance_Å": 5.44, "neighbours": 2, "spins": "half opposed", "J_meV": -0.04}, {"pair": "Mn–Mn", "distance_Å": 5.93, "neighbours": 2, "spins": "opposed", "J_meV": -1.04}, {"pair": "Mn–Mn", "distance_Å": 6.22, "neighbours": 2, "spins": "half opposed", "J_meV": 0.02}, {"pair": "Mn–Mn", "distance_Å": 7.02, "neighbours": 2, "spins": "half opposed", "J_meV": 0.01}, {"pair": "Mn–Mn", "distance_Å": 7.69, "neighbours": 2, "spins": "half opposed", "J_meV": 0.01}, {"pair": "Mn–Mn", "distance_Å": 7.71, "neighbours": 4, "spins": "parallel", "J_meV": 0.01}]}, "ground_state": {"method": "r²SCAN+U", "program": "dft", "energy_above_hull_meV_per_atom": 29, "magnetic_order": "antiferromagnetic"}, "notes_on_the_results": {"notes": ["They are fitted to E = −Σ J e·e over pairs of unit vectors, so a positive J favours parallel spins. There are 7 couplings, out to 7.7 Å, which take in those of longer bonds. Of the couplings, 1 is too small to tell from none, and taken as none. The fit has no separate term for one bond within that reach, at 7.65 Å, so its coupling is either missing or taken in by others. The fit misses the energies by 0.00 meV per spin, where those energies span 2.2 meV per spin.", "All of one atom's couplings add up to: Mn +2.13 meV. In such a sum each counts as positive where it favours this order. In the model, parallel spins lie 2.1 meV per spin above this order, with the structure held.", "This order isn't quite stable in the model, but cooling it in UppASD finds nothing that is lower by a thousandth of its energy.", "In a classical Monte Carlo (UppASD) it orders at 1.1 K, against 8.2 K in mean field. Its couplings of over a twentieth of the strongest join the spins only into chains. The Monte Carlo's figure then rests on what little holds the order together, and on the shape of the sample that was simulated, so it isn't given as a value. Whether and where the real crystal orders would also depend on quantum fluctuations and on the anisotropy, which is left out.", "The magnons are from linear spin-wave theory without anisotropy. The lowest branch's long waves travel at up to 0.60 km/s. Another branch, with little or no gap, reaches 0.79 km/s, by the same theory in our own scripts. The second is taken as the magnons' speed.", "The remaining notes are on the crystal's structure and ground state.", "Another structure of this formula, one from the Materials Project in space group R3, lies 15 meV per atom below the crystal."]}, "run_times": {"this_property": ["r²SCAN+U single point, 14 runs (48 atoms, spin-polarised): from 12 s (18 k-points) to 22 s (16 k-points) on 16 vCPUs (AMD EPYC), summing to 3.8 min.", "r²SCAN+U single point, 2 runs (24 atoms, 36 k-points, spin-polarised): 23 to 37 s each on 4 vCPUs (AMD EPYC).", "UppASD, classical Heisenberg Monte Carlo temperature scan with the model's ground state and spin waves (4 spins and 28 couplings per cell, supercells of some thousands of spins): 23 s on 16 vCPUs (Intel Xeon).", "Together these used 71 vCPU-minutes."]}}